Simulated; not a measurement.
{"formula": "Tl2CaMgCl6", "space_group": "C2/m", "property": "spin–orbit splittings at the band edges", "method": {"name": "r²SCAN with spin–orbit coupling", "program": "dft", "known_error": "In our tests on 11 semiconductors with no atom heavier than tellurium, r²SCAN's split-off energies were typically 5% under the measured ones (in Carrier and Wei, arXiv:cond-mat/0403409), while its gaps are usually too narrow, and its spin splittings have had only one test against measurement (Sakano et al., arXiv:1205.3005)."}, "notes": ["The bands, and so the gap, were made self-consistent with spin–orbit coupling, with no atom moved.", "The crystal has an inversion, which with time reversal keeps every level twofold, so no band's spins are split.", "Coordinates of k are in the reciprocal axes of the conventional cell.", "The remaining notes are on the crystal's structure and ground state.", "Without spin–orbit coupling, the gap in r²SCAN+rVV10 of a halide of Tl or Pb is typically about 10% too narrow.", "With spin–orbit coupling a gap in r²SCAN+rVV10 is usually too narrow, so it needn't be nearer the real one than the gap without."], "structure": {"cell": {"a": 12.372, "b": 7.157, "c": 7.312, "beta": 125.46}, "sites": [["Tl", "4i", 0.2467, 0, 0.7357], ["Ca", "2a", 0, 0, 0], ["Mg", "2d", 0, 0.5, 0.5], ["Cl", "4i", 0.2609, 0, 0.1867], ["Cl", "8j", 0.0412, 0.2572, 0.3029]], "relaxed_in": "r²SCAN+rVV10", "starting_structure": "a calculated one from the Alexandria database"}, "values": {"r²SCAN_gap_without_the_coupling_eV": 4.44, "r²SCAN_gap_with_the_coupling_eV": 4.13, "valence_top_at": "near k = (0.29, 0.46, −0.25)", "conduction_bottom_at": "zone-boundary point k = (1, 0, 0)", "valence_spin_splitting_meV": 0, "valence_spin_splitting_coefficient_α_eV_Å": 0, "conduction_spin_splitting_meV": 0, "conduction_spin_splitting_coefficient_α_eV_Å": 0}, "ground_state": {"method": "r²SCAN+rVV10", "program": "dft", "energy_above_hull_meV_per_atom": 14, "magnetic_order": "none"}, "notes_on_the_results": {"notes": ["Without the coupling, neither edge is a threefold level that lies clear of the other bands, so no split-off energy is given."]}, "run_times": {"this_property": ["r²SCAN single point, 2 runs (10 atoms): 8 s (48 k-points) and 15 s (144 k-points) on 4 vCPUs (Intel Xeon).", "r²SCAN single point with band energies (10 atoms, 48 k-points, bands at 78 k-points): 5 s on 16 vCPUs (Intel Xeon).", "r²SCAN single point with band energies (10 atoms, 48 k-points, bands at 29 k-points): 13 s on 4 vCPUs (Intel Xeon).", "r²SCAN+SOC single point with band energies (10 atoms, 48 k-points, with a search for the band edges over many further k-points): 6 s on 16 vCPUs (AMD EPYC).", "Together these used 5.3 vCPU-minutes."]}}